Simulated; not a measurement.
{"material": "amorphous Nb₀.₉Zr₀.₁O₂.₄₅ on 4H-SiC", "family": "amorphous insulators on GaN and silicon carbide", "design": {"channel": "4H-SiC", "host": "Nb", "guest": "Zr", "share": 0.1, "nitrogen": 0}, "what": "one periodic stack of amorphous Nb₀.₉Zr₀.₁O₂.₄₅ and 4H-SiC(0001), with two interfaces", "formula": "Nb24Zr3C120H24O78Si120", "method": "Quenched from the melt with the learned potential PET-MAD, and partly relaxed in r²SCAN with the channel's inner planes held. The barriers use this stack's line-up, HSE06 edges for the channel, and dielectric-dependent PBE0 edges for the vibrating glass. The channel is two mirrored halves, whose backs are capped with hydrogen and face each other across a gap.", "check_against_measurements": {"summary": "Barriers for holes were compared with 18 photoemission values from three groups, mostly of simple oxides on GaN. A change of insulator within one group's values was 0.63 eV off, against 1.03 eV for predicting no change, but among the metal oxides alone it was hardly better than predicting no change. Barriers for electrons failed the same check (1.6 eV off, no better than no change), and oxynitrides, the interface's own dipole and the other properties are unchecked.", "properties": {"barrier for holes": {"bar": "missed, with an error in a change of 0.63 eV, where 0.5 was allowed and predicting no change gives 1.03", "least_change_taken_as_resolved": "0.65 eV"}}, "failed": {"barrier for electrons": "an error in a change of 1.63 eV, against a bar of 0.50 and 1.60 for predicting no change"}}, "known_limit": "Against 12 measured cases on GaN and SiC, ten of this method's conduction edges were within about 0.8 eV, as often high as low. MgO's was about 3 eV too low, and that of an oxide of Al and Ti 1.5 eV too high. So a change in the barrier for electrons between insulators was no better than predicting none.", "caveats": ["By our own rule, a cell is partly crystallised if its cations' strongest Bragg peak is over half a perfect crystal's. Glassy ones have 0.15 to 0.4 of it, and some lie between.", "The hybrid's gaps of these glasses can miss those of real films by about 2 eV either way. Silica's is 9.9 eV against a measured 8.9 (Afanas'ev and Stesmans, 2000), and MgO's barriers on GaN are 2.3 eV for holes and 0.1 for electrons, against a measured 1.2 and 2.8 (Supardan and colleagues, 2019)."], "quench_ps": 14.1, "partly_crystallised": false, "strongest_bragg_peak_of_the_cations": 0.305, "barriers_ev": {"electrons": 0.119, "holes": 2.124}, "r2scan_gap_at_one_k_point_ev": 2.006, "largest_force_left_ev_angstrom": 0.107, "structure_from_learned_potential": {"lattice_angstrom": [[9.228, 5.328, 0.0], [-9.228, 5.328, 0.0], [0.0, 0.0, 49.837]], "sites_fractional": [["Si", 0.0017, 0.5042, 0.5495], ["Si", 0.1652, 0.8358, 0.5494], ["Si", 0.9958, 0.9985, 0.5495], ["Si", 0.1687, 0.3379, 0.549], ["Si", 0.3411, 0.6727, 0.5518], ["Si", 0.3322, 0.1703, 0.5481], ["Si", 0.4981, 0.498, 0.5495], ["Si", 0.6673, 0.837, 0.5507], ["Si", 0.4939, 0.0045, 0.5517], ["Si", 0.6669, 0.3375, 0.5493], ["Si", 0.8356, 0.6677, 0.5496], ["Si", 0.8408, 0.1769, 0.552], ["C", 0.1712, 0.6707, 0.5383], ["C", 0.3306, 0.0022, 0.5368], ["C", 0.1637, 0.168, 0.5371], ["C", 0.3355, 0.5047, 0.5374], ["C", 0.5018, 0.8399, 0.5385], ["C", 0.4999, 0.3345, 0.5362], ["C", 0.6668, 0.6681, 0.5381], ["C", 0.8323, 0.005, 0.538], ["C", 0.6673, 0.1685, 0.5393], ["C", 0.835, 0.5021, 0.5367], ["C", 0.9994, 0.834, 0.5366], ["C", 0.0029, 0.3389, 0.537], ["Si", 0.1679, 0.6673, 0.4998], ["Si", 0.3329, 0.0001, 0.4992], ["Si", 0.1657, 0.1666, 0.4992], ["Si", 0.3338, 0.5013, 0.4995], ["Si", 0.5003, 0.8347, 0.5001], ["Si", 0.5001, 0.3336, 0.4989], ["Si", 0.6666, 0.6669, 0.4997], ["Si", 0.8328, 0.0011, 0.4999], ["Si", 0.6668, 0.1663, 0.5003], ["Si", 0.8336, 0.5003, 0.4992], ["Si", 0.9998, 0.8333, 0.4991], ["Si", 0.0002, 0.3341, 0.4994], ["C", 0.1667, 0.5, 0.4868], ["C", 0.3333, 0.8333, 0.4868], ["C", 0.1667, 1.0, 0.4868], ["C", 0.3333, 0.3333, 0.4868], ["C", 0.5, 0.6667, 0.4868], ["C", 0.5, 0.1667, 0.4868], ["C", 0.6667, 0.5, 0.4868], ["C", 0.8333, 0.8333, 0.4868], ["C", 0.6667, 1.0, 0.4868], ["C", 0.8333, 0.3333, 0.4868], ["C", 0.0, 0.6667, 0.4868], ["C", 0.0, 0.1667, 0.4868], ["Si", 0.1667, 0.5, 0.4488], ["Si", 0.3333, 0.8333, 0.4488], ["Si", 0.1667, 1.0, 0.4488], ["Si", 0.3333, 0.3333, 0.4488], ["Si", 0.5, 0.6667, 0.4488], ["Si", 0.5, 0.1667, 0.4488], ["Si", 0.6667, 0.5, 0.4488], ["Si", 0.8333, 0.8333, 0.4488], ["Si", 0.6667, 1.0, 0.4488], ["Si", 0.8333, 0.3333, 0.4488], ["Si", 0.0, 0.6667, 0.4488], ["Si", 0.0, 0.1667, 0.4488], ["C", 0.1667, 0.6667, 0.4362], ["C", 0.3333, 0.0, 0.4362], ["C", 0.1667, 0.1667, 0.4362], ["C", 0.3333, 0.5, 0.4362], ["C", 0.5, 0.8333, 0.4362], ["C", 0.5, 0.3333, 0.4362], ["C", 0.6667, 0.6667, 0.4362], ["C", 0.8333, 0.0, 0.4362], ["C", 0.6667, 0.1667, 0.4362], ["C", 0.8333, 0.5, 0.4362], ["C", 0.0, 0.8333, 0.4362], ["C", 0.0, 0.3333, 0.4362], ["Si", 0.1667, 0.6667, 0.3983], ["Si", 0.3333, 0.0, 0.3983], ["Si", 0.1667, 0.1667, 0.3983], ["Si", 0.3333, 0.5, 0.3983], ["Si", 0.5, 0.8333, 0.3983], ["Si", 0.5, 0.3333, 0.3983], ["Si", 0.6667, 0.6667, 0.3983], ["Si", 0.8333, 0.0, 0.3983], ["Si", 0.6667, 0.1667, 0.3983], ["Si", 0.8333, 0.5, 0.3983], ["Si", 0.0, 0.8333, 0.3983], ["Si", 0.0, 0.3333, 0.3983], ["C", 1.0, 0.5, 0.3858], ["C", 0.1667, 0.8333, 0.3858], ["C", 0.0, 0.0, 0.3858], ["C", 0.1667, 0.3333, 0.3858], ["C", 0.3333, 0.6667, 0.3858], ["C", 0.3333, 0.1667, 0.3858], ["C", 0.5, 0.5, 0.3858], ["C", 0.6667, 0.8333, 0.3858], ["C", 0.5, 1.0, 0.3858], ["C", 0.6667, 0.3333, 0.3858], ["C", 0.8333, 0.6667, 0.3858], ["C", 0.8333, 0.1667, 0.3858], ["Si", 1.0, 0.5, 0.3478], ["Si", 0.1667, 0.8333, 0.3478], ["Si", 0.0, 0.0, 0.3478], ["Si", 0.1667, 0.3333, 0.3478], ["Si", 0.3333, 0.6667, 0.3478], ["Si", 0.3333, 0.1667, 0.3478], ["Si", 0.5, 0.5, 0.3478], ["Si", 0.6667, 0.8333, 0.3478], ["Si", 0.5, 1.0, 0.3478], ["Si", 0.6667, 0.3333, 0.3478], ["Si", 0.8333, 0.6667, 0.3478], ["Si", 0.8333, 0.1667, 0.3478], ["C", 0.1667, 0.6667, 0.3351], ["C", 0.3333, 0.0, 0.3351], ["C", 0.1667, 0.1667, 0.3351], ["C", 0.3333, 0.5, 0.3351], ["C", 0.5, 0.8333, 0.3351], ["C", 0.5, 0.3333, 0.3351], ["C", 0.6667, 0.6667, 0.3351], ["C", 0.8333, 0.0, 0.3351], ["C", 0.6667, 0.1667, 0.3351], ["C", 0.8333, 0.5, 0.3351], ["C", 0.0, 0.8333, 0.3351], ["C", 0.0, 0.3333, 0.3351], ["H", 0.1667, 0.6667, 0.3137], ["H", 0.3333, 0.0, 0.3137], ["H", 0.1667, 0.1667, 0.3137], ["H", 0.3333, 0.5, 0.3137], ["H", 0.5, 0.8333, 0.3137], ["H", 0.5, 0.3333, 0.3137], ["H", 0.6667, 0.6667, 0.3137], ["H", 0.8333, 0.0, 0.3137], ["H", 0.6667, 0.1667, 0.3137], ["H", 0.8333, 0.5, 0.3137], ["H", 0.0, 0.8333, 0.3137], ["H", 0.0, 0.3333, 0.3137], ["Si", 0.0048, 0.5053, 0.9992], ["Si", 0.1693, 0.8339, 0.9992], ["Si", 0.0028, 0.0062, 0.9995], ["Si", 0.1698, 0.3378, 0.0012], ["Si", 0.3371, 0.6718, 0.0002], ["Si", 0.332, 0.166, 0.9995], ["Si", 0.5012, 0.503, 0.9998], ["Si", 0.6671, 0.8418, 0.9996], ["Si", 0.5, 0.0052, 0.0005], ["Si", 0.668, 0.3412, 0.9989], ["Si", 0.8335, 0.6699, 0.9992], ["Si", 0.8406, 0.1715, 0.9993], ["C", 0.1694, 0.6695, 0.0129], ["C", 0.3327, 0.0016, 0.0129], ["C", 0.169, 0.1704, 0.013], ["C", 0.3367, 0.5042, 0.0126], ["C", 0.5013, 0.8387, 0.013], ["C", 0.4995, 0.3352, 0.0121], ["C", 0.6672, 0.6715, 0.0116], ["C", 0.8353, 0.0034, 0.0126], ["C", 0.671, 0.1732, 0.011], ["C", 0.836, 0.5042, 0.0119], ["C", 0.0017, 0.8363, 0.0111], ["C", 0.0031, 0.3382, 0.0127], ["Si", 0.1671, 0.6673, 0.0504], ["Si", 0.3329, 0.9999, 0.0505], ["Si", 0.1671, 0.1671, 0.0506], ["Si", 0.334, 0.5007, 0.0506], ["Si", 0.5001, 0.8342, 0.0506], ["Si", 0.4997, 0.3335, 0.0502], ["Si", 0.6667, 0.6677, 0.0501], ["Si", 0.8336, 0.0005, 0.0503], ["Si", 0.6677, 0.1681, 0.0498], ["Si", 0.8339, 0.5007, 0.0501], ["Si", 0.0003, 0.8337, 0.0498], ["Si", 0.0003, 0.3342, 0.0505], ["C", 0.1667, 0.5, 0.063], ["C", 0.3333, 0.8333, 0.063], ["C", 0.1667, 1.0, 0.063], ["C", 0.3333, 0.3333, 0.063], ["C", 0.5, 0.6667, 0.063], ["C", 0.5, 0.1667, 0.063], ["C", 0.6667, 0.5, 0.063], ["C", 0.8333, 0.8333, 0.063], ["C", 0.6667, 1.0, 0.063], ["C", 0.8333, 0.3333, 0.063], ["C", 0.0, 0.6667, 0.063], ["C", 0.0, 0.1667, 0.063], ["Si", 0.1667, 0.5, 0.101], ["Si", 0.3333, 0.8333, 0.101], ["Si", 0.1667, 1.0, 0.101], ["Si", 0.3333, 0.3333, 0.101], ["Si", 0.5, 0.6667, 0.101], ["Si", 0.5, 0.1667, 0.101], ["Si", 0.6667, 0.5, 0.101], ["Si", 0.8333, 0.8333, 0.101], ["Si", 0.6667, 1.0, 0.101], ["Si", 0.8333, 0.3333, 0.101], ["Si", 0.0, 0.6667, 0.101], ["Si", 0.0, 0.1667, 0.101], ["C", 0.1667, 0.6667, 0.1137], ["C", 0.3333, 0.0, 0.1137], ["C", 0.1667, 0.1667, 0.1137], ["C", 0.3333, 0.5, 0.1137], ["C", 0.5, 0.8333, 0.1137], ["C", 0.5, 0.3333, 0.1137], ["C", 0.6667, 0.6667, 0.1137], ["C", 0.8333, 0.0, 0.1137], ["C", 0.6667, 0.1667, 0.1137], ["C", 0.8333, 0.5, 0.1137], ["C", 0.0, 0.8333, 0.1137], ["C", 0.0, 0.3333, 0.1137], ["Si", 0.1667, 0.6667, 0.1516], ["Si", 0.3333, 0.0, 0.1516], ["Si", 0.1667, 0.1667, 0.1516], ["Si", 0.3333, 0.5, 0.1516], ["Si", 0.5, 0.8333, 0.1516], ["Si", 0.5, 0.3333, 0.1516], ["Si", 0.6667, 0.6667, 0.1516], ["Si", 0.8333, 0.0, 0.1516], ["Si", 0.6667, 0.1667, 0.1516], ["Si", 0.8333, 0.5, 0.1516], ["Si", 0.0, 0.8333, 0.1516], ["Si", 0.0, 0.3333, 0.1516], ["C", 1.0, 0.5, 0.1641], ["C", 0.1667, 0.8333, 0.1641], ["C", 0.0, 0.0, 0.1641], ["C", 0.1667, 0.3333, 0.1641], ["C", 0.3333, 0.6667, 0.1641], ["C", 0.3333, 0.1667, 0.1641], ["C", 0.5, 0.5, 0.1641], ["C", 0.6667, 0.8333, 0.1641], ["C", 0.5, 1.0, 0.1641], ["C", 0.6667, 0.3333, 0.1641], ["C", 0.8333, 0.6667, 0.1641], ["C", 0.8333, 0.1667, 0.1641], ["Si", 1.0, 0.5, 0.2021], ["Si", 0.1667, 0.8333, 0.2021], ["Si", 0.0, 0.0, 0.2021], ["Si", 0.1667, 0.3333, 0.2021], ["Si", 0.3333, 0.6667, 0.2021], ["Si", 0.3333, 0.1667, 0.2021], ["Si", 0.5, 0.5, 0.2021], ["Si", 0.6667, 0.8333, 0.2021], ["Si", 0.5, 1.0, 0.2021], ["Si", 0.6667, 0.3333, 0.2021], ["Si", 0.8333, 0.6667, 0.2021], ["Si", 0.8333, 0.1667, 0.2021], ["C", 0.1667, 0.6667, 0.2147], ["C", 0.3333, 0.0, 0.2147], ["C", 0.1667, 0.1667, 0.2147], ["C", 0.3333, 0.5, 0.2147], ["C", 0.5, 0.8333, 0.2147], ["C", 0.5, 0.3333, 0.2147], ["C", 0.6667, 0.6667, 0.2147], ["C", 0.8333, 0.0, 0.2147], ["C", 0.6667, 0.1667, 0.2147], ["C", 0.8333, 0.5, 0.2147], ["C", 0.0, 0.8333, 0.2147], ["C", 0.0, 0.3333, 0.2147], ["H", 0.1667, 0.6667, 0.2362], ["H", 0.3333, 0.0, 0.2362], ["H", 0.1667, 0.1667, 0.2362], ["H", 0.3333, 0.5, 0.2362], ["H", 0.5, 0.8333, 0.2362], ["H", 0.5, 0.3333, 0.2362], ["H", 0.6667, 0.6667, 0.2362], ["H", 0.8333, 0.0, 0.2362], ["H", 0.6667, 0.1667, 0.2362], ["H", 0.8333, 0.5, 0.2362], ["H", 0.0, 0.8333, 0.2362], ["H", 0.0, 0.3333, 0.2362], ["O", 0.012, 0.0299, 0.9673], ["O", 0.1365, 0.5694, 0.8486], ["Nb", 0.1927, 0.7229, 0.8709], ["O", 0.934, 0.0409, 0.6298], ["O", 0.6665, 0.0169, 0.8679], ["O", 0.5027, 0.4713, 0.9153], ["O", 0.4952, 0.0093, 0.9677], ["O", 0.7506, 0.4244, 0.9178], ["Zr", 0.8073, 0.2032, 0.8885], ["O", 0.2404, 0.1308, 0.6252], ["O", 0.3867, 0.5236, 0.6267], ["O", 0.6713, 0.0709, 0.9214], ["O", 0.1023, 0.2576, 0.7598], ["O", 0.4959, 0.3572, 0.6263], ["O", 0.4107, 0.7736, 0.643], ["O", 0.72, 0.0377, 0.7255], ["O", 0.664, 0.6599, 0.6191], ["O", 0.2067, 0.2548, 0.9236], ["O", 0.9583, 0.7987, 0.6268], ["O", 0.0223, 0.5191, 0.9666], ["O", 0.3432, 0.6719, 0.9674], ["O", 0.1391, 0.9383, 0.9159], ["O", 0.6622, 0.369, 0.9664], ["O", 0.093, 0.6361, 0.9041], ["Nb", 0.3935, 0.0604, 0.7304], ["O", 0.8333, 0.5219, 0.6257], ["O", 0.2288, 0.0847, 0.8095], ["O", 0.6073, 0.0163, 0.6703], ["O", 0.658, 0.863, 0.967], ["O", 0.4623, 0.9803, 0.7542], ["Nb", 0.0254, 0.674, 0.6122], ["O", 0.9743, 0.9749, 0.5817], ["O", 0.9859, 0.7327, 0.8705], ["Nb", 0.2453, 0.0742, 0.8466], ["O", 0.158, 0.8363, 0.5829], ["O", 0.0859, 0.5504, 0.6279], ["O", 0.2729, 0.111, 0.7493], ["O", 0.2709, 0.542, 0.9221], ["O", 0.8437, 0.663, 0.5826], ["Nb", 0.0056, 0.1699, 0.9414], ["O", 0.0813, 0.0272, 0.8669], ["O", 0.3246, 0.1514, 0.9669], ["O", 0.8233, 0.6839, 0.9135], ["O", 0.5744, 0.2143, 0.7275], ["O", 0.9243, 0.01, 0.9173], ["Nb", 0.4968, 0.7094, 0.6156], ["O", 0.3412, 0.9569, 0.6949], ["Nb", 0.4189, 0.9349, 0.6609], ["O", 0.6783, 0.8779, 0.6331], ["O", 0.1766, 0.3445, 0.582], ["O", 0.2613, 0.9118, 0.8523], ["O", 0.1762, 0.3417, 0.9679], ["O", 0.5011, 0.5011, 0.966], ["Nb", 0.844, 0.8692, 0.6113], ["O", 0.4867, 0.4767, 0.5823], ["O", 0.4371, 0.1531, 0.9155], ["O", 0.0056, 0.5114, 0.5827], ["O", 0.5242, 0.6469, 0.8585], ["Nb", 0.8351, 0.5494, 0.8846], ["O", 0.4586, 0.0799, 0.6357], ["O", 0.8136, 0.6564, 0.9662], ["O", 0.1067, 0.248, 0.8101], ["O", 0.876, 0.2121, 0.5841], ["O", 0.3814, 0.7761, 0.8762], ["Nb", 0.0951, 0.3646, 0.8387], ["O", 0.1773, 0.8258, 0.9663], ["Nb", 0.3119, 0.0235, 0.9367], ["O", 0.3696, 0.6845, 0.5846], ["O", 0.3928, 0.3709, 0.7826], ["Nb", 0.8038, 0.0681, 0.6543], ["Nb", 0.3316, 0.4331, 0.9383], ["O", 0.7794, 0.1018, 0.7822], ["Nb", 0.3067, 0.3222, 0.611], ["O", 0.3584, 0.8625, 0.9274], ["Nb", 0.5559, 0.912, 0.9403], ["Nb", 0.6866, 0.1286, 0.7494], ["Nb", 0.3118, 0.0151, 0.6087], ["Nb", 0.9557, 0.8849, 0.8946], ["O", 0.9592, 0.2281, 0.8602], ["O", 0.7895, 0.849, 0.8756], ["O", 0.894, 0.0759, 0.6827], ["Zr", 0.1775, 0.6593, 0.9417], ["O", 0.4037, 0.2458, 0.858], ["O", 0.6684, 0.8319, 0.5837], ["O", 0.6654, 0.3538, 0.5817], ["O", 0.1409, 0.3146, 0.6291], ["O", 0.5683, 0.7821, 0.9141], ["Nb", 0.9592, 0.274, 0.7802], ["Nb", 0.6633, 0.4837, 0.6085], ["O", 0.8691, 0.1777, 0.967], ["O", 0.2662, 0.402, 0.856], ["Nb", 0.2325, 0.2141, 0.78], ["O", 0.9926, 0.4037, 0.8079], ["O", 0.4563, 0.0057, 0.5838], ["Zr", 0.4602, 0.4477, 0.8724], ["O", 0.3256, 0.1728, 0.581], ["O", 0.8411, 0.3869, 0.8719], ["O", 0.9585, 0.2748, 0.9172], ["Nb", 0.0093, 0.3555, 0.6122], ["O", 0.2147, 0.8453, 0.6308], ["Nb", 0.6858, 0.5151, 0.9408], ["O", 0.8661, 0.3187, 0.7524], ["O", 0.6728, 0.511, 0.8664], ["O", 0.8672, 0.2604, 0.6379], ["Nb", 0.5922, 0.8218, 0.8772]]}, "structure_after_r2scan": {"lattice_angstrom": [[9.228, 5.328, 0.0], [-9.228, 5.328, 0.0], [0.0, 0.0, 49.837]], "sites_fractional": [["Si", 0.0011, 0.5018, 0.5493], ["Si", 0.1646, 0.8337, 0.5494], ["Si", 0.995, 0.9963, 0.55], ["Si", 0.1686, 0.336, 0.5491], ["Si", 0.3405, 0.6699, 0.5515], ["Si", 0.3321, 0.1686, 0.5482], ["Si", 0.499, 0.4971, 0.5494], ["Si", 0.6672, 0.8337, 0.5503], ["Si", 0.494, 0.0025, 0.5515], ["Si", 0.6667, 0.335, 0.549], ["Si", 0.8347, 0.665, 0.5495], ["Si", 0.8404, 0.1742, 0.5517], ["C", 0.1708, 0.6688, 0.5384], ["C", 0.3303, 0.0005, 0.5369], ["C", 0.1632, 0.1658, 0.5374], ["C", 0.3354, 0.5024, 0.5373], ["C", 0.5016, 0.8379, 0.5385], ["C", 0.4997, 0.3329, 0.5362], ["C", 0.667, 0.6661, 0.5377], ["C", 0.8323, 0.0026, 0.5381], ["C", 0.6672, 0.1665, 0.5392], ["C", 0.8346, 0.5001, 0.5366], ["C", 0.999, 0.8325, 0.5369], ["C", 0.0029, 0.337, 0.537], ["Si", 0.1679, 0.667, 0.4998], ["Si", 0.3327, 0.9998, 0.4992], ["Si", 0.1654, 0.1661, 0.4994], ["Si", 0.3337, 0.5008, 0.4994], ["Si", 0.5003, 0.8344, 0.5], ["Si", 0.5, 0.3333, 0.4989], ["Si", 0.6667, 0.6663, 0.4996], ["Si", 0.8328, 0.0007, 0.4998], ["Si", 0.6667, 0.1659, 0.5002], ["Si", 0.8336, 0.5, 0.4991], ["Si", 0.9997, 0.8331, 0.4993], ["Si", 0.0003, 0.3338, 0.4993], ["C", 0.1667, 0.5, 0.4868], ["C", 0.3333, 0.8333, 0.4868], ["C", 0.1667, 1.0, 0.4868], ["C", 0.3333, 0.3333, 0.4868], ["C", 0.5, 0.6667, 0.4868], ["C", 0.5, 0.1667, 0.4868], ["C", 0.6667, 0.5, 0.4868], ["C", 0.8333, 0.8333, 0.4868], ["C", 0.6667, 1.0, 0.4868], ["C", 0.8333, 0.3333, 0.4868], ["C", 0.0, 0.6667, 0.4868], ["C", 0.0, 0.1667, 0.4868], ["Si", 0.1667, 0.5, 0.4488], ["Si", 0.3333, 0.8333, 0.4488], ["Si", 0.1667, 1.0, 0.4488], ["Si", 0.3333, 0.3333, 0.4488], ["Si", 0.5, 0.6667, 0.4488], ["Si", 0.5, 0.1667, 0.4488], ["Si", 0.6667, 0.5, 0.4488], ["Si", 0.8333, 0.8333, 0.4488], ["Si", 0.6667, 1.0, 0.4488], ["Si", 0.8333, 0.3333, 0.4488], ["Si", 0.0, 0.6667, 0.4488], ["Si", 0.0, 0.1667, 0.4488], ["C", 0.1667, 0.6667, 0.4362], ["C", 0.3333, 0.0, 0.4362], ["C", 0.1667, 0.1667, 0.4362], ["C", 0.3333, 0.5, 0.4362], ["C", 0.5, 0.8333, 0.4362], ["C", 0.5, 0.3333, 0.4362], ["C", 0.6667, 0.6667, 0.4362], ["C", 0.8333, 0.0, 0.4362], ["C", 0.6667, 0.1667, 0.4362], ["C", 0.8333, 0.5, 0.4362], ["C", 0.0, 0.8333, 0.4362], ["C", 0.0, 0.3333, 0.4362], ["Si", 0.1667, 0.6667, 0.3983], ["Si", 0.3333, 0.0, 0.3983], ["Si", 0.1667, 0.1667, 0.3983], ["Si", 0.3333, 0.5, 0.3983], ["Si", 0.5, 0.8333, 0.3983], ["Si", 0.5, 0.3333, 0.3983], ["Si", 0.6667, 0.6667, 0.3983], ["Si", 0.8333, 0.0, 0.3983], ["Si", 0.6667, 0.1667, 0.3983], ["Si", 0.8333, 0.5, 0.3983], ["Si", 0.0, 0.8333, 0.3983], ["Si", 0.0, 0.3333, 0.3983], ["C", 1.0, 0.5, 0.3858], ["C", 0.1667, 0.8333, 0.3858], ["C", 0.0, 0.0, 0.3858], ["C", 0.1667, 0.3333, 0.3858], ["C", 0.3333, 0.6667, 0.3858], ["C", 0.3333, 0.1667, 0.3858], ["C", 0.5, 0.5, 0.3858], ["C", 0.6667, 0.8333, 0.3858], ["C", 0.5, 1.0, 0.3858], ["C", 0.6667, 0.3333, 0.3858], ["C", 0.8333, 0.6667, 0.3858], ["C", 0.8333, 0.1667, 0.3858], ["Si", 1.0, 0.5, 0.3478], ["Si", 0.1667, 0.8333, 0.3478], ["Si", 0.0, 0.0, 0.3478], ["Si", 0.1667, 0.3333, 0.3478], ["Si", 0.3333, 0.6667, 0.3478], ["Si", 0.3333, 0.1667, 0.3478], ["Si", 0.5, 0.5, 0.3478], ["Si", 0.6667, 0.8333, 0.3478], ["Si", 0.5, 1.0, 0.3478], ["Si", 0.6667, 0.3333, 0.3478], ["Si", 0.8333, 0.6667, 0.3478], ["Si", 0.8333, 0.1667, 0.3478], ["C", 0.1667, 0.6667, 0.3351], ["C", 0.3333, 0.0, 0.3351], ["C", 0.1667, 0.1667, 0.3351], ["C", 0.3333, 0.5, 0.3351], ["C", 0.5, 0.8333, 0.3351], ["C", 0.5, 0.3333, 0.3351], ["C", 0.6667, 0.6667, 0.3351], ["C", 0.8333, 0.0, 0.3351], ["C", 0.6667, 0.1667, 0.3351], ["C", 0.8333, 0.5, 0.3351], ["C", 0.0, 0.8333, 0.3351], ["C", 0.0, 0.3333, 0.3351], ["H", 0.1667, 0.6667, 0.3137], ["H", 0.3333, 0.0, 0.3137], ["H", 0.1667, 0.1667, 0.3137], ["H", 0.3333, 0.5, 0.3137], ["H", 0.5, 0.8333, 0.3137], ["H", 0.5, 0.3333, 0.3137], ["H", 0.6667, 0.6667, 0.3137], ["H", 0.8333, 0.0, 0.3137], ["H", 0.6667, 0.1667, 0.3137], ["H", 0.8333, 0.5, 0.3137], ["H", 0.0, 0.8333, 0.3137], ["H", 0.0, 0.3333, 0.3137], ["Si", 0.0022, 0.4995, 0.9999], ["Si", 0.1661, 0.8277, 0.9995], ["Si", 0.9993, 0.9985, 1.0], ["Si", 0.1658, 0.3305, 0.0011], ["Si", 0.3354, 0.6683, 0.0005], ["Si", 0.3296, 0.1602, 0.9996], ["Si", 0.4981, 0.4967, 1.0], ["Si", 0.6644, 0.8359, 0.0003], ["Si", 0.4969, 0.9995, 0.0001], ["Si", 0.6656, 0.3345, 1.0], ["Si", 0.83, 0.6632, 0.9995], ["Si", 0.8382, 0.1653, 0.9993], ["C", 0.1673, 0.6646, 0.0131], ["C", 0.3306, 0.9967, 0.0128], ["C", 0.1663, 0.1645, 0.0129], ["C", 0.3335, 0.499, 0.0122], ["C", 0.4994, 0.8346, 0.0133], ["C", 0.497, 0.3299, 0.0123], ["C", 0.6643, 0.6661, 0.0117], ["C", 0.8331, 0.9981, 0.0129], ["C", 0.6685, 0.167, 0.0109], ["C", 0.8339, 0.4992, 0.0122], ["C", 0.9986, 0.8301, 0.0113], ["C", 0.0004, 0.3327, 0.0127], ["Si", 0.1669, 0.6665, 0.0506], ["Si", 0.3325, 0.9991, 0.0504], ["Si", 0.1667, 0.1661, 0.0505], ["Si", 0.3334, 0.4998, 0.0504], ["Si", 0.4996, 0.8337, 0.0507], ["Si", 0.499, 0.3324, 0.0503], ["Si", 0.6662, 0.6667, 0.0502], ["Si", 0.8333, 0.9997, 0.0505], ["Si", 0.6673, 0.1668, 0.0499], ["Si", 0.8336, 0.5, 0.0503], ["Si", 0.9996, 0.8325, 0.05], ["Si", 0.9999, 0.3331, 0.0505], ["C", 0.1667, 0.5, 0.063], ["C", 0.3333, 0.8333, 0.063], ["C", 0.1667, 1.0, 0.063], ["C", 0.3333, 0.3333, 0.063], ["C", 0.5, 0.6667, 0.063], ["C", 0.5, 0.1667, 0.063], ["C", 0.6667, 0.5, 0.063], ["C", 0.8333, 0.8333, 0.063], ["C", 0.6667, 1.0, 0.063], ["C", 0.8333, 0.3333, 0.063], ["C", 0.0, 0.6667, 0.063], ["C", 0.0, 0.1667, 0.063], ["Si", 0.1667, 0.5, 0.101], ["Si", 0.3333, 0.8333, 0.101], ["Si", 0.1667, 1.0, 0.101], ["Si", 0.3333, 0.3333, 0.101], ["Si", 0.5, 0.6667, 0.101], ["Si", 0.5, 0.1667, 0.101], ["Si", 0.6667, 0.5, 0.101], ["Si", 0.8333, 0.8333, 0.101], ["Si", 0.6667, 1.0, 0.101], ["Si", 0.8333, 0.3333, 0.101], ["Si", 0.0, 0.6667, 0.101], ["Si", 0.0, 0.1667, 0.101], ["C", 0.1667, 0.6667, 0.1137], ["C", 0.3333, 0.0, 0.1137], ["C", 0.1667, 0.1667, 0.1137], ["C", 0.3333, 0.5, 0.1137], ["C", 0.5, 0.8333, 0.1137], ["C", 0.5, 0.3333, 0.1137], ["C", 0.6667, 0.6667, 0.1137], ["C", 0.8333, 0.0, 0.1137], ["C", 0.6667, 0.1667, 0.1137], ["C", 0.8333, 0.5, 0.1137], ["C", 0.0, 0.8333, 0.1137], ["C", 0.0, 0.3333, 0.1137], ["Si", 0.1667, 0.6667, 0.1516], ["Si", 0.3333, 0.0, 0.1516], ["Si", 0.1667, 0.1667, 0.1516], ["Si", 0.3333, 0.5, 0.1516], ["Si", 0.5, 0.8333, 0.1516], ["Si", 0.5, 0.3333, 0.1516], ["Si", 0.6667, 0.6667, 0.1516], ["Si", 0.8333, 0.0, 0.1516], ["Si", 0.6667, 0.1667, 0.1516], ["Si", 0.8333, 0.5, 0.1516], ["Si", 0.0, 0.8333, 0.1516], ["Si", 0.0, 0.3333, 0.1516], ["C", 1.0, 0.5, 0.1641], ["C", 0.1667, 0.8333, 0.1641], ["C", 0.0, 0.0, 0.1641], ["C", 0.1667, 0.3333, 0.1641], ["C", 0.3333, 0.6667, 0.1641], ["C", 0.3333, 0.1667, 0.1641], ["C", 0.5, 0.5, 0.1641], ["C", 0.6667, 0.8333, 0.1641], ["C", 0.5, 1.0, 0.1641], ["C", 0.6667, 0.3333, 0.1641], ["C", 0.8333, 0.6667, 0.1641], ["C", 0.8333, 0.1667, 0.1641], ["Si", 1.0, 0.5, 0.2021], ["Si", 0.1667, 0.8333, 0.2021], ["Si", 0.0, 0.0, 0.2021], ["Si", 0.1667, 0.3333, 0.2021], ["Si", 0.3333, 0.6667, 0.2021], ["Si", 0.3333, 0.1667, 0.2021], ["Si", 0.5, 0.5, 0.2021], ["Si", 0.6667, 0.8333, 0.2021], ["Si", 0.5, 1.0, 0.2021], ["Si", 0.6667, 0.3333, 0.2021], ["Si", 0.8333, 0.6667, 0.2021], ["Si", 0.8333, 0.1667, 0.2021], ["C", 0.1667, 0.6667, 0.2147], ["C", 0.3333, 0.0, 0.2147], ["C", 0.1667, 0.1667, 0.2147], ["C", 0.3333, 0.5, 0.2147], ["C", 0.5, 0.8333, 0.2147], ["C", 0.5, 0.3333, 0.2147], ["C", 0.6667, 0.6667, 0.2147], ["C", 0.8333, 0.0, 0.2147], ["C", 0.6667, 0.1667, 0.2147], ["C", 0.8333, 0.5, 0.2147], ["C", 0.0, 0.8333, 0.2147], ["C", 0.0, 0.3333, 0.2147], ["H", 0.1667, 0.6667, 0.2362], ["H", 0.3333, 0.0, 0.2362], ["H", 0.1667, 0.1667, 0.2362], ["H", 0.3333, 0.5, 0.2362], ["H", 0.5, 0.8333, 0.2362], ["H", 0.5, 0.3333, 0.2362], ["H", 0.6667, 0.6667, 0.2362], ["H", 0.8333, 0.0, 0.2362], ["H", 0.6667, 0.1667, 0.2362], ["H", 0.8333, 0.5, 0.2362], ["H", 0.0, 0.8333, 0.2362], ["H", 0.0, 0.3333, 0.2362], ["O", 0.0038, 0.0109, 0.9675], ["O", 0.1156, 0.507, 0.8491], ["Nb", 0.1729, 0.6651, 0.8709], ["O", 0.9297, 0.0251, 0.6332], ["O", 0.6394, 0.9616, 0.8685], ["O", 0.4913, 0.4358, 0.9156], ["O", 0.4859, 0.9966, 0.9672], ["O", 0.7414, 0.3982, 0.9197], ["Zr", 0.7917, 0.152, 0.8874], ["O", 0.2385, 0.1227, 0.6255], ["O", 0.3847, 0.5105, 0.6265], ["O", 0.659, 0.0407, 0.9216], ["O", 0.0883, 0.1824, 0.7593], ["O", 0.4951, 0.3478, 0.6258], ["O", 0.407, 0.753, 0.642], ["O", 0.7088, 0.9429, 0.7265], ["O", 0.6667, 0.6542, 0.62], ["O", 0.1939, 0.2242, 0.9237], ["O", 0.9584, 0.7907, 0.6267], ["O", 0.0184, 0.5085, 0.9672], ["O", 0.3451, 0.6761, 0.9676], ["O", 0.1237, 0.9069, 0.9176], ["O", 0.6581, 0.3548, 0.9673], ["O", 0.0787, 0.5925, 0.9049], ["Nb", 0.3857, 0.9925, 0.7308], ["O", 0.8324, 0.5139, 0.6256], ["O", 0.2141, 0.0201, 0.8096], ["O", 0.595, 0.996, 0.669], ["O", 0.6536, 0.8528, 0.9677], ["O", 0.4504, 0.9006, 0.7531], ["Nb", 0.0236, 0.6664, 0.612], ["O", 0.9727, 0.9736, 0.5825], ["O", 0.9719, 0.6849, 0.8715], ["Nb", 0.231, 0.0177, 0.8467], ["O", 0.1571, 0.8327, 0.5831], ["O", 0.0842, 0.5426, 0.628], ["O", 0.2754, 0.051, 0.751], ["O", 0.2634, 0.5156, 0.9249], ["O", 0.8405, 0.6572, 0.5826], ["Nb", 0.9956, 0.1466, 0.9416], ["O", 0.0677, 0.9771, 0.8668], ["O", 0.3215, 0.1444, 0.9667], ["O", 0.8151, 0.653, 0.914], ["O", 0.5706, 0.137, 0.7277], ["O", 0.9139, 0.9803, 0.9173], ["Nb", 0.4985, 0.6971, 0.6141], ["O", 0.3282, 0.9057, 0.6949], ["Nb", 0.4045, 0.9062, 0.6595], ["O", 0.6727, 0.8725, 0.6313], ["O", 0.1766, 0.3422, 0.5822], ["O", 0.2453, 0.8553, 0.8528], ["O", 0.168, 0.3237, 0.9678], ["O", 0.4949, 0.4877, 0.966], ["Nb", 0.8422, 0.8637, 0.6116], ["O", 0.4926, 0.4816, 0.5824], ["O", 0.4198, 0.1303, 0.915], ["O", 0.0036, 0.5063, 0.5826], ["O", 0.5019, 0.5897, 0.8615], ["Nb", 0.8211, 0.5047, 0.8857], ["O", 0.4507, 0.065, 0.6362], ["O", 0.8074, 0.6435, 0.9665], ["O", 0.0901, 0.1806, 0.81], ["O", 0.8755, 0.2049, 0.5839], ["O", 0.3586, 0.7178, 0.878], ["Nb", 0.0827, 0.3063, 0.8375], ["O", 0.1718, 0.8147, 0.9667], ["Nb", 0.3019, 0.0047, 0.9377], ["O", 0.3681, 0.6779, 0.5844], ["O", 0.377, 0.3102, 0.7845], ["Nb", 0.7949, 0.0649, 0.6538], ["Nb", 0.3238, 0.4015, 0.9385], ["O", 0.7685, 0.0269, 0.7827], ["Nb", 0.3042, 0.3138, 0.611], ["O", 0.3473, 0.844, 0.9271], ["Nb", 0.5411, 0.885, 0.9411], ["Nb", 0.6733, 0.039, 0.7492], ["Nb", 0.3124, 0.0093, 0.6084], ["Nb", 0.944, 0.8494, 0.8961], ["O", 0.9409, 0.1758, 0.859], ["O", 0.7718, 0.8054, 0.8772], ["O", 0.8818, 0.0926, 0.6835], ["Zr", 0.1721, 0.6428, 0.9422], ["O", 0.3905, 0.188, 0.8578], ["O", 0.6682, 0.8233, 0.5834], ["O", 0.6651, 0.3488, 0.5815], ["O", 0.1355, 0.3014, 0.6291], ["O", 0.5533, 0.7487, 0.9162], ["Nb", 0.9465, 0.2024, 0.7793], ["Nb", 0.6629, 0.4764, 0.6082], ["O", 0.8652, 0.1646, 0.9669], ["O", 0.2505, 0.3395, 0.8553], ["Nb", 0.2224, 0.1486, 0.7802], ["O", 0.9835, 0.3418, 0.8055], ["O", 0.4571, 0.0028, 0.5838], ["Zr", 0.4452, 0.3899, 0.8733], ["O", 0.3278, 0.1716, 0.5813], ["O", 0.821, 0.3381, 0.8736], ["O", 0.945, 0.2406, 0.9158], ["Nb", 0.0099, 0.3495, 0.6114], ["O", 0.2152, 0.8344, 0.6308], ["Nb", 0.6803, 0.4972, 0.9419], ["O", 0.8519, 0.2341, 0.7506], ["O", 0.6581, 0.4635, 0.8672], ["O", 0.8625, 0.253, 0.6363], ["Nb", 0.5742, 0.77, 0.8789]]}, "definitions": "The barrier for holes is the channel's valence edge less the insulator's, and that for electrons is the insulator's conduction edge less the channel's. By our own rule, the glass's valence edge passes over one filled level for every 20 anions, which in oxides usually puts it 0.2 to 0.7 eV under the highest, and with nitrogen can put it further. Its conduction edge passes over up to as many empty levels that are spread over fewer than ten atoms.", "run_times": ["r²SCAN and HSE06 on the channel's crystal (8 atoms): 8 s on 16 vCPUs (Intel Xeon).", "melt, quench and vibrations of the glass with PET-MAD, 6 runs (100 atoms): 1,898 to 2,114 s each on 4 vCPUs (AMD EPYC).", "r²SCAN relaxation of the glass in the DFT code, 6 runs (100 atoms): 199 to 458 s each on 16 vCPUs (AMD EPYC).", "levels of the glass in the DFT code, once with HSE06 and twice with dielectric-dependent PBE0, 6 runs (100 atoms): 321 to 491 s each on 16 vCPUs (AMD EPYC, Intel Xeon).", "melt and quench of the insulator on the channel with PET-MAD, 10 runs (273 atoms): 690 to 1,683 s each on 16 vCPUs (AMD EPYC, Intel Xeon).", "r²SCAN relaxation of the stack in the DFT code, 10 runs (369 atoms): 214 to 602 s each on 16 vCPUs (AMD EPYC, Intel Xeon)."]}